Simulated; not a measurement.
{"formula": "CuScHfSe4", "space_group": "Imma", "property": "Seebeck coefficient against doping and temperature", "of": {"carriers": "electrons"}, "method": {"name": "Boltzmann equation at a constant relaxation time, on r²SCAN's bands with spin–orbit coupling", "program": "The DFT code and BoltzTraP2 26.3.1", "known_error": "In our tests on six undoped semimetals at 300 K, it had the wrong sign in four, and missed the measured coefficients by 9 to 177 μV/K. In later tests with the DFT code on ScAs and WSi₂, whose bands overlap by over 1 eV, it had the right signs, and missed their small coefficients by up to 7 μV/K. In our tests on 18 doped crystals with gaps under 1 eV in r²SCAN, it missed 76 measured coefficients by 24 μV/K in the median, and nine in ten by under 100."}, "notes": ["BoltzTraP2 interpolated the bands from 128 k-points that symmetry leaves distinct, and misses further points near the edges by about 3 meV.", "The undoped values hang on the gap, and the coefficient above all on the assumption that electrons and holes have the same relaxation time.", "Each mass is that of one parabolic band with as many electrons and the same conductivity or Seebeck coefficient. Those are of the electrons alone, and count the undoped crystal's own among them.", "The values without an axis are for grains of all orientations side by side.", "While one sign of carrier conducts, the coefficient depends on how the relaxation time changes with energy, and not on its length. The second set of values has scattering in proportion to the density of states, which in doped crystals missed measurements by more, nearly always falling short, and sometimes had the wrong sign.", "Doping only moves the Fermi level in the static crystal's bands, which is crude at 10²¹ per cm³. Phonon drag and polarons are left out, and whether the crystal can be so doped or so heated isn't calculated.", "The remaining notes are on the crystal's structure and ground state.", "r²SCAN puts Cu's and Ag's filled d levels too high, so such a compound's gap is typically 0.6 to 1.1 eV too narrow, and can close."], "caution": "Some of these results are doubtful; see the notes after them.", "structure": {"cell": {"a": 7.692, "b": 7.707, "c": 10.906}, "sites": [["Cu", "4e", 0, 0.25, 0.6198], ["Sc", "4a", 0, 0, 0], ["Hf", "4c", 0.25, 0.25, 0.25], ["Se", "8h", 0, 0.0066, 0.2494], ["Se", "8i", 0.2443, 0.25, 0.0062]], "relaxed_in": "r²SCAN", "starting_structure": "a calculated one from the Alexandria database"}, "values": {"net_doping_per_cm3": [1e+18, 1e+19, 1e+20, 1e+21], "seebeck_coefficient_microvolt_per_K": {"300 K": [-33, -103, -47, null], "600 K": [-10, -47, -92, null], "900 K": [-2, -21, -114, null]}, "seebeck_coefficient_with_scattering_by_density_of_states_microvolt_per_K": {"300 K": [-94, -85, -12, null], "600 K": [-76, -77, -29, null], "900 K": [-64, -64, -44, null]}, "seebeck_coefficient_by_axis_microvolt_per_K": {"a": {"300 K": [11, -95, -54, null], "600 K": [5, -38, -106, null], "900 K": [-7, -27, -133, null]}, "b": {"300 K": [-70, -111, -46, null], "600 K": [-35, -66, -90, null], "900 K": [-21, -38, -112, null]}, "c": {"300 K": [-34, -99, -41, null], "600 K": [4, -32, -80, null], "900 K": [25, 7, -92, null]}}, "conductivity_over_relaxation_time_1e18_per_ohm_m_s": {"300 K": [0.73, 1.1, 6.3, null], "600 K": [2.1, 2.2, 6.0, null], "900 K": [4.0, 4.0, 6.3, null]}, "conductivity_over_relaxation_time_by_axis_1e18_per_ohm_m_s": {"a": {"300 K": [0.67, 0.9, 6.1, null], "600 K": [2.0, 2.1, 6.0, null], "900 K": [4.0, 4.0, 6.6, null]}, "b": {"300 K": [0.81, 1.3, 7.3, null], "600 K": [2.3, 2.5, 6.9, null], "900 K": [4.2, 4.3, 7.1, null]}, "c": {"300 K": [0.72, 1.1, 5.6, null], "600 K": [2.0, 2.1, 5.2, null], "900 K": [3.7, 3.7, 5.3, null]}}, "undoped_seebeck_coefficient_microvolt_per_K": {"300 K": -18, "600 K": -5, "900 K": 0}, "undoped_seebeck_coefficient_with_scattering_by_density_of_states_microvolt_per_K": {"300 K": -91, "600 K": -76, "900 K": -64}, "undoped_seebeck_coefficient_by_axis_microvolt_per_K": {"a": {"300 K": 28, "600 K": 10, "900 K": -4}, "b": {"300 K": -58, "600 K": -31, "900 K": -19}, "c": {"300 K": -19, "600 K": 9, "900 K": 27}}, "undoped_conductivity_over_relaxation_time_1e18_per_ohm_m_s": {"300 K": 0.72, "600 K": 2.1, "900 K": 4.0}, "undoped_conductivity_over_relaxation_time_by_axis_1e18_per_ohm_m_s": {"a": {"300 K": 0.67, "600 K": 2.0, "900 K": 4.0}, "b": {"300 K": 0.78, "600 K": 2.2, "900 K": 4.2}, "c": {"300 K": 0.7, "600 K": 2.0, "900 K": 3.7}}, "undoped_carriers_of_each_sign_per_cm3": {"300 K": 4.9e+18, "600 K": 1.7e+19, "900 K": 3.9e+19}, "fermi_level_above_the_conduction_band_bottom_eV": {"300 K": [0.01, 0.04, 0.21, null], "600 K": [0.03, 0.05, 0.19, null], "900 K": [0.05, 0.06, 0.17, null]}, "conductivity_mass_in_electron_masses": {"300 K": [0.31, 0.32, 0.45, null], "600 K": [0.38, 0.38, 0.47, null], "900 K": [0.46, 0.46, 0.52, null]}, "seebeck_mass_in_electron_masses": {"300 K": [0.29, 0.29, 0.34, null], "600 K": [0.31, 0.32, 0.37, null], "900 K": [0.38, 0.39, 0.45, null]}, "highest_power_factor_over_relaxation_time_1e10_W_per_m_K2_s": {"300 K": 4.3, "600 K": 16, "900 K": 32}, "doping_at_that_power_factor_per_cm3": {"300 K": 7e+20, "600 K": 8e+20, "900 K": 9e+20}, "seebeck_coefficient_at_that_power_factor_microvolt_per_K": {"300 K": -40, "600 K": -74, "900 K": -100}, "with_a_coefficient_of_at_least_100_microvolt_per_K": {"highest_power_factor_over_relaxation_time_1e10_W_per_m_K2_s": {"300 K": 1.6, "600 K": 4.7}, "doping_at_that_power_factor_per_cm3": {"300 K": 2e+19, "600 K": 7e+19}, "seebeck_coefficient_at_that_power_factor_microvolt_per_K": {"300 K": -100, "600 K": -100}}, "gap_of_these_bands_eV": 0.02}, "ground_state": {"method": "r²SCAN", "program": "dft", "energy_above_hull_meV_per_atom": 0, "magnetic_order": "none"}, "notes_on_the_results": {"notes": ["The undoped crystal's own electrons and holes change the coefficient by 10 μV/K or more up to 10¹⁹ per cm³ at 300 K, up to 10¹⁹ at 600 K and up to 10²⁰ at 900 K, and the second set's often at heavier doping and lower temperature too. Those values hang on the gap, and on giving electrons and holes the same relaxation time. r²SCAN usually makes a gap too narrow. HSE06 gives these bands a gap of 0.47 eV.", "The bands have a gap of 0.02 eV, against a gap or overlap of under 0.05 eV without spin–orbit coupling. A narrow gap or an overlap can change much with the method, and these results with it.", "Within 0.3 eV of their bottom, the conduction bands have minima at Γ (one valley).", "If the real crystal has a gap, even HSE06 may leave it too narrow or closed, since the structure was relaxed without one, which can move the bonds that set it.", "A null Seebeck coefficient at one doping is where the Fermi level would lie over 0.5 eV beyond the gap, which wasn't calculated.", "The highest power factor is sought among the dopings of 10¹⁷ to 10²¹ per cm³ that give the coefficient the carriers' own sign, and leave the Fermi level within 0.5 eV of the gap. At 300, 600 and 900 K it is still rising at one of those limits. At 300 and 600 K its coefficient is under 100 μV/K in size, so the carriers' own conduction of heat would leave a poor thermoelectric."]}, "run_times": {"this_property": ["r²SCAN+SOC single point with band energies, 3 runs (14 atoms, 192 k-points): from 48 s (bands at 27 k-points) to 96 s (bands at 75 k-points) on 16 vCPUs (Intel Xeon), summing to 3.8 min.", "BoltzTraP2, band interpolation and Boltzmann transport (14 atoms, 9 bands, 128 irreducible k-points): 4 s on 4 vCPUs (AMD EPYC).", "BoltzTraP2, band interpolation and search for valleys (14 atoms, 9 bands, 128 irreducible k-points): 2 s on 4 vCPUs (AMD EPYC).", "Together these used 60 vCPU-minutes."]}}